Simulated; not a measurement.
{"formula": "Ba3CeV2O9", "space_group": "C2", "property": "band gap", "method": {"name": "HSE06, without phonons or spin–orbit coupling", "program": "dft", "known_error": "In our tests on seven magnetic oxides of Ti or V, HSE06's gap was 0.9 to 2.2 eV wider than the measured one."}, "notes": ["Whether the gap is direct is judged in the zone of the magnetic cell, which is twice as large as the crystal's primitive cell and folds its bands.", "Excitations within a partly filled d shell can absorb light far below this gap.", "The remaining notes are on the crystal's structure and ground state.", "r²SCAN+U can choose the wrong magnetic order, or give one to a crystal that really has none.", "A U can give moments to a compound with one d electron that really has none, as it does the metal SrVO₃, and VO₂, whose ions really pair.", "With a U, an order of the d orbitals can distort a crystal far more than it really does."], "structure": {"cell": {"a": 10.103, "b": 5.814, "c": 7.188, "beta": 90.1}, "sites": [["Ba", "2a", 0, 0, 0], ["Ba", "4c", 0.167, 0.4999, 0.319], ["Ce", "2b", 0, 0.0021, 0.5], ["V", "4c", 0.1624, 0.5086, 0.8396], ["O", "2a", 0, 0.4904, 0], ["O", "4c", 0.0853, 0.7297, 0.683], ["O", "4c", 0.0939, 0.2614, 0.6921], ["O", "4c", 0.1765, 0.9988, 0.3233], ["O", "4c", 0.245, 0.7089, 0.9923]], "relaxed_in": "r²SCAN+U (U = 1 eV on Ce and 1 eV on V)", "starting_structure": "a calculated one from the Alexandria database"}, "values": {"band_gap_eV": 2.74, "gap_type": "direct", "least_direct_gap_eV": 2.74, "sizes_of_the_largest_moments_within_atomic_spheres_μB": {"V": 0.75}}, "ground_state": {"method": "r²SCAN+U", "program": "dft", "energy_above_hull_meV_per_atom": 70, "band_gap_eV": 1.24, "magnetic_order": "antiferromagnetic"}, "notes_on_the_results": {"notes": ["The remaining notes are on the crystal's structure and ground state.", "The crystal's relaxation began in space group P-3m1 with 15 atoms in the primitive cell, and didn't keep that symmetry."]}, "run_times": {"this_property": ["HSE06 single point with band energies (30 atoms, 24 k-points, bands at 3 k-points, spin-polarised): 13 min on 16 vCPUs (Intel Xeon)."]}}